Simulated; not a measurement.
{"formula": "V6O13", "space_group": "C2/m", "property": "relaxed structure and ground state", "method": {"name": "AM05", "program": "VASP 6.6.1", "in_general": "The crystal is relaxed with density functional theory in VASP, a plane-wave PAW code, using AM05, a GGA functional, with spin. DFT starts from a learned potential's guess (PET-MAD or PET-OMat) where that lies near the starting structure, and from the starting structure too where the guess goes far. A few collinear magnetic orders are tried wherever a moment survives, and the relaxation keeps the starting symmetry unless such an order lowers it. All this is at 0 K, for perfectly ordered crystals, without zero-point energy, spin–orbit coupling, a Hubbard U or long-range dispersion forces. VASP gives the energies, forces and stresses, and our own optimiser moves the atoms and the cell, with the stress corrected for the finite cutoff.", "caveats": ["The ground state's runs didn't search the filling of the open d or f shell, so a state of lower energy, perhaps with a gap, may have been missed."]}, "values": {"volume_Å3_per_atom": 11.22, "density_g_per_cm3": 4.0, "band_gap_eV": 0.0, "magnetic_order": "antiferromagnetic", "net_spin_moment_μB_per_formula_unit": 0.0, "largest_atomic_spin_moment_μB": 0.58}, "structure": {"cell": {"a": 11.777, "b": 3.66, "c": 10.066, "beta": 100.75}, "sites": [["V", "4i", 0.0895, 0, 0.6365], ["V", "4i", 0.1473, 0, -0.0036], ["V", "4i", 0.2104, 0, 0.3621], ["O", "2a", 0, 0, 0], ["O", "4i", 0.0642, 0, 0.4067], ["O", "4i", 0.1144, 0, 0.8045], ["O", "4i", 0.1772, 0, 0.1971], ["O", "4i", 0.2548, 0, 0.5956], ["O", "4i", 0.3216, 0, 0.9995], ["O", "4i", 0.3804, 0, 0.3864]], "relaxed_in": "AM05", "starting_structure": "a measured one from the Crystallography Open Database", "before_relaxation": {"space_group": "C2/m", "cell": {"a": 11.922, "b": 3.68, "c": 10.138, "beta": 100.87}, "sites": [["V", "4i", 0.0874, 0, 0.6369], ["V", "4i", 0.1482, 0, 0.0004], ["V", "4i", 0.2132, 0, 0.3651], ["O", "2a", 0, 0, 0], ["O", "4i", 0.0626, 0, 0.4086], ["O", "4i", 0.114, 0, 0.8031], ["O", "4i", 0.1782, 0, 0.2006], ["O", "4i", 0.251, 0, 0.5923], ["O", "4i", 0.3212, 0, 0.9948], ["O", "4i", 0.3819, 0, 0.3878]]}}, "measured": ["Measured at an unlisted temperature: a = 11.922 Å, b = 3.680 Å, c = 10.138 Å and β = 100.87° (Dernier, Materials Research Bulletin 9, 955, 1974; COD 1542187). The relaxed volume is 2.4% smaller. In the measured cell, the relaxed fractional coordinates put every atom within 0.06 Å of its measured place."], "notes_on_the_results": {"notes": ["Relaxed V₆O₁₃: space group C2/m, 19 atoms in the primitive cell, 11.22 Å³ per atom, 4.00 g/cm³", "Neighbours: V1 has 6 O at 1.66 to 2.28 Å [VO₆ octahedron, uneven bonds, angles 75 to 103°]. V2 has 6 O at 1.74 to 2.05 Å [VO₆ octahedron, uneven bonds, angles 79 to 101°]. V3 has 6 O (1 at 1.63, 4 at 1.86 to 1.97 and 1 at 2.31 Å) [VO₆ octahedron, uneven bonds, angles 77 to 103°]. O1 has 2 V at 1.74 Å (180° apart). O2 has 3 V (1 at 1.78, 1 at 1.86 and 1 at 2.28 Å, the nearest two 152° apart). O3 and O4 have 2 V (1 at 1.63 to 1.66 and 1 at 1.90 to 1.98 Å) (176 to 178° apart). O5 has 4 V (2 at 1.91, 1 at 2.06 and 1 at 2.31 Å). O6 and O7 have 3 V at 1.87 to 2.05 Å. The shortest V–V distance is 2.98 Å.", "Elemental O couldn't be calculated in AM05, so there is no formation energy.", "Magnetism: undecided, since the lowest states are too close to rank with confidence. One has a net moment of 3.7 μB per formula unit, and the results here are for another, which is antiferromagnetic, with no net moment. Spins are opposed in all of the V1–V3 pairs at 2.98 Å and in all of the V2–V2 pairs at 3.02 Å. The spins form alternating (010) layers, 1.8 Å apart. The pairs that O bridges at over 140° are V–O–V at 3.48 to 3.66 Å (148 to 180°), all parallel. The moments within atomic spheres, whose radii are about 0.4 of each atom's shortest bond and so grow with it, are V1 ±0.30, V2 ±0.58, V3 ±0.37, O1 ±0.09, O2 ±0.04, O3 ±0.05, O4 ±0.05, O6 ±0.03 μB.", "This is the lowest state found from 44 collinear starts. On the structure relaxed from parallel spins, rougher runs with fewer k-points give the states these energies in meV per V, by the share of pairs that are opposed: this order (all of V1–V3 at 2.99 Å, none of V1–V1 at 3.14 Å, all of V3–V3 at 3.32 Å, none of V1–V2 at 3.56 Å and none of V2–V3 at 3.62 Å), −1.7; all of V1–V3 at 2.99 Å, all of V1–V1 at 3.14 Å, none of V3–V3 at 3.32 Å, none of V1–V2 at 3.56 Å and none of V2–V3 at 3.62 Å, −1.1; parallel, 0. With each relaxed and with the full k-points, this state lies 1.9 meV per V below parallel spins. The list leaves out further states, from +0.6 up.", "Band gap (AM05): none, so it is a metal. The density of states at the Fermi level, averaged over about 0.1 eV, is 0.40 per eV per atom."]}, "run_times": {"this_calculation": ["VASP, AM05 single point, 60 runs: from 75 s (19 atoms, 80 k-points, light settings) to 2.1 h (38 atoms, 40 k-points, spin-polarised, light settings) on 32 vCPUs, summing to 16 h.", "The learned potential PET-OMat, finite-difference Hessian to precondition DFT's relaxation, 16 runs: from 8 s to 20 s (both of those: 19 atoms) on 4 vCPUs, summing to 3.9 min.", "VASP, AM05 relaxation, 16 runs: from 9.1 min (19 atoms, 108 k-points, 6 steps) to 2.6 h (38 atoms, 144 k-points, spin-polarised, 4 steps) on 32 vCPUs, summing to 14 h.", "VASP, AM05 single point with band energies (38 atoms, 144 k-points, bands at 116 k-points, spin-polarised): 1.7 h on 32 vCPUs (AMD EPYC).", "Together these used 997 vCPU-hours."]}}